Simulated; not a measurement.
{"formula": "MgCd2Se3", "space_group": "Imm2", "property": "band gap under pressure", "method": {"name": "r²SCAN+rVV10, from cells of slightly less and more volume with the shape and atoms relaxed, at 0 K", "program": "dft", "known_error": "In our tests of r²SCAN on nine mostly stiff crystals without moments, the gap's dE/d ln V was on average 1.0 eV from the measured one and its dE/dP 7 meV per GPa, though a soft crystal's error per GPa can be many times that."}, "notes": ["The remaining notes are on the crystal's structure and ground state.", "The gap in r²SCAN+rVV10 is typically 20 to 30% too narrow, by our tests."], "values": {"gap_slope_with_pressure_meV_per_GPa": 54.7, "gap_slope_with_log_volume_eV": -2.88, "least_direct_gap_slope_with_log_volume_eV": -2.88, "hydrostatic_bulk_modulus_GPa": 52.7}, "structure": {"cell": {"a": 4.277, "b": 12.811, "c": 6.036}, "sites": [["Mg", "2a", 0, 0, 0], ["Cd", "4d", 0, 0.3343, 0.0033], ["Se", "2b", 0, 0.5, 0.2653], ["Se", "4d", 0, 0.1627, 0.2462]], "relaxed_in": "r²SCAN+rVV10", "starting_structure": "a calculated one from the Alexandria database"}, "ground_state": {"method": "r²SCAN+rVV10", "program": "dft", "energy_above_hull_meV_per_atom": 9, "band_gap_eV": 1.69, "magnetic_order": "none"}, "notes_on_the_results": {"notes": ["With 2% less and more volume (steps of 0.02 in ln V), and the shape and atoms relaxed, the pressure changes by +1.10 and −1.01 GPa, which is a bulk modulus of 52.7 GPa. Each 1% of volume changes a by 0.32%, b by 0.33% and c by 0.35%.", "The r²SCAN+rVV10 gap changes by +58 meV when squeezed and by −58 meV when stretched, so dE/d ln V is −2.88 eV and dE/dP is 54.7 meV per GPa.", "The gap stays direct, so the least direct gap has nearly the same slope."]}, "run_times": {"this_property": ["r²SCAN+rVV10 relaxation in a fixed cell, 8 runs (6 atoms, 240 k-points): from 10 s (1 step) to 41 s (3 steps) on 16 vCPUs, summing to 2.6 min.", "r²SCAN+rVV10 single point with band energies, 3 runs (6 atoms, 72 k-points): from 14 s to 26 s (both of those: bands at 46 k-points) on 4 vCPUs, summing to 55 s.", "Together these used 46 vCPU-minutes."]}}